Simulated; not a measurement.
{"material": "amorphous Ti₅₃Ta₄₇ oxide", "family": "optical oxide films and glasses", "design": {"base": "Ta", "second": "Ti", "second_percent": 53, "third": null, "third_percent": 0, "fourth": null, "fourth_percent": 0}, "nominal_atomic_percent": {"O": 69.09, "Ta": 14.53, "Ti": 16.38}, "method": "One cell of this glass, which learned potentials quenched from the melt and DFT then relaxed. One cell's values scatter about the glass's. Springs kept the hot anions from pairing. So fast a quench leaves more disorder than a real glass has, and the composition may really crystallise or unmix. VASP then calculated the cells in r²SCAN+rVV10 at one k-point, without spin. A cell counts as relaxed if no force is over 0.15 eV/Å. A learned potential proposes how the ions follow a strain or a field, and directions in which it slides are pinned. That can leave one cell's modulus a fifth too high. The moduli are Voigt's averages, an upper bound. Neighbours are counted within 1.32 times the cation's usual distance to its three nearest anions, and their means are over the cations. The mean bond length averages each kind of bond's median. The formation energy is from the elements' crystals and molecules, whose runs had their own cutoff and k-meshes, with no correction. The electrons' responses are plain r²SCAN's. The spectrum is of independent electrons on a finer mesh, with the empty bands raised by HSE06's shift. Tauc's line is fitted where α is 30,000 to 200,000 per cm, and no gap is given where it ends well below the cells' lowest transitions. The index is at 633 nm, from ε∞ in a finite field, with that spectrum's dispersion.", "check_against_measurements": {"summary": "Against measurements on dense films and bulk glasses of oxides and oxynitrides, this method's mean error, and its root-mean-square error in a change, were: density 1% low and 5% (45 cases); Young's modulus 18% low and 21% (29 cases); index 1% high and 3% (34 cases); dielectric constant κ 3% low and 37% (76 cases); Tauc gap 13% low and 23% (31 cases, and 1 with no value). Over amorphous materials of all sorts, they were 1% high and 2% for 50 bond lengths, and 1% high and 13% for 53 coordination numbers. No formation energy or thermal conductivity was compared.", "properties": {"density": {"bar": "met", "least_change_taken_as_resolved": "12%"}, "Young's modulus": {"bar": "missed, with an error in a change of 21% (23% among films), against a bar of 11% and 64% for predicting no change", "least_change_taken_as_resolved": "26%"}, "refractive index": {"bar": "missed, with an error in a change of 4.1% among films, against a bar of 3.5% and 19% for predicting no change", "least_change_taken_as_resolved": "7%"}, "dielectric constant κ": {"bar": "missed, with an error in a change of 37% (45% among films), against a bar of 15% and 90% for predicting no change", "least_change_taken_as_resolved": "57%"}, "Tauc gap": {"bar": "missed, with an error in a change of 23%, against a bar of 9% and 39% for predicting no change", "least_change_taken_as_resolved": "26%"}, "mean bond length": {"bar": "missed, with an error in a change of 2.7% among films, against a bar of 2% and 22% for predicting no change", "least_change_taken_as_resolved": "4%"}, "mean coordination number": {"bar": "missed, with an error in a change of 13% (15% among films), against a bar of 10% and 69% for predicting no change", "least_change_taken_as_resolved": "17%"}}}, "atoms_in_the_cell": {"O": 67, "Ta": 14, "Ti": 16}, "density_g_per_cm3": 5.716, "youngs_modulus_gpa": 97.028, "mean_coordination": 5.7, "mean_bond_length_angstrom": 1.95, "formation_energy_ev_per_atom": -3.14, "bulk_modulus_gpa": 80.939, "shear_modulus_gpa": 37.313, "failures": [], "structure_from_the_learned_potential": {"cubic_cell_side_angstrom": 10.825, "positions_angstrom": {"O": [[8.04, 2.818, 0.836], [4.46, 0.527, 2.948], [9.508, 4.022, 9.049], [6.764, 4.218, 9.993], [7.116, 0.621, 3.94], [9.456, 5.284, 0.401], [7.05, 6.561, 4.181], [2.169, 6.354, 3.059], [6.142, 1.241, 0.833], [8.381, 2.576, 6.975], [3.175, 8.815, 2.051], [7.277, 6.553, 0.359], [5.566, 4.869, 1.578], [8.296, 0.324, 0.347], [0.08, 0.841, 9.063], [9.338, 6.978, 9.131], [4.838, 10.158, 0.028], [2.464, 10.501, 10.649], [8.663, 8.943, 4.853], [3.957, 9.492, 7.084], [5.547, 3.23, 7.872], [3.435, 7.309, 5.449], [10.652, 2.758, 0.37], [7.752, 5.129, 7.715], [5.795, 9.746, 8.639], [8.034, 4.91, 2.583], [2.334, 2.169, 4.341], [5.305, 7.559, 1.183], [0.167, 3.159, 7.277], [3.168, 3.161, 7.029], [1.312, 0.928, 6.27], [1.978, 2.995, 9.399], [8.919, 4.377, 5.156], [0.534, 8.671, 6.548], [5.173, 0.9, 5.91], [9.67, 0.161, 6.347], [10.537, 0.317, 4.056], [5.35, 9.068, 4.801], [6.894, 1.229, 8.866], [1.928, 0.345, 2.242], [10.293, 6.033, 6.938], [8.891, 2.481, 3.127], [4.848, 6.555, 3.299], [4.004, 8.008, 9.546], [6.345, 6.62, 9.011], [1.015, 5.71, 9.131], [2.258, 9.694, 4.785], [1.247, 7.986, 9.988], [6.477, 2.94, 5.225], [10.333, 6.724, 4.034], [8.291, 7.899, 2.232], [7.318, 9.066, 10.634], [1.299, 4.551, 5.296], [6.456, 7.89, 6.621], [3.993, 5.101, 8.823], [7.353, 0.016, 6.467], [6.31, 2.707, 2.742], [8.67, 10.484, 2.604], [10.319, 9.252, 8.659], [4.427, 2.965, 10.595], [0.182, 4.256, 2.692], [5.32, 5.586, 6.31], [10.494, 9.538, 0.757], [1.971, 9.955, 8.321], [4.007, 1.064, 8.707], [2.998, 6.168, 0.488], [2.185, 7.273, 7.701]], "Ta": [[6.041, 3.292, 0.646], [8.206, 5.627, 9.738], [0.183, 7.331, 8.145], [1.545, 0.42, 4.068], [5.311, 7.132, 5.113], [3.785, 10.038, 9.089], [9.567, 3.862, 1.548], [2.738, 6.397, 9.463], [0.761, 9.773, 10.077], [6.696, 1.879, 7.032], [1.726, 2.854, 6.033], [0.167, 2.71, 9.351], [5.872, 9.65, 6.56], [9.361, 4.344, 6.985]], "Ti": [[7.721, 1.264, 2.004], [7.716, 3.637, 3.945], [8.686, 7.401, 3.912], [5.521, 1.43, 4.145], [3.491, 7.031, 2.028], [6.636, 0.065, 10.215], [5.915, 7.88, 10.309], [8.8, 10.692, 4.712], [3.78, 2.866, 8.863], [6.514, 6.318, 2.119], [0.218, 10.487, 7.25], [8.734, 9.439, 1.135], [3.535, 10.48, 1.585], [5.755, 5.132, 7.953], [2.499, 8.584, 6.297], [0.82, 5.502, 3.828]]}}, "structure_relaxed_by_dft": {"cubic_cell_side_angstrom": 10.829, "positions_angstrom": {"O": [[8.038, 2.814, 0.835], [4.466, 0.539, 2.958], [9.514, 4.024, 9.04], [6.764, 4.234, 9.995], [7.113, 0.643, 3.951], [9.437, 5.265, 0.377], [7.057, 6.529, 4.198], [2.186, 6.376, 3.076], [6.141, 1.23, 0.85], [8.389, 2.569, 6.948], [3.201, 8.824, 2.061], [7.275, 6.574, 0.332], [5.601, 4.89, 1.556], [8.303, 0.317, 0.367], [0.093, 0.84, 9.084], [9.322, 6.995, 9.111], [4.867, 10.13, 0.024], [2.482, 10.474, 10.655], [8.622, 8.95, 4.862], [3.97, 9.494, 7.092], [5.572, 3.231, 7.882], [3.43, 7.294, 5.437], [10.663, 2.769, 0.378], [7.761, 5.126, 7.716], [5.808, 9.697, 8.657], [8.044, 4.916, 2.573], [2.322, 2.175, 4.333], [5.3, 7.565, 1.158], [0.176, 3.177, 7.28], [3.201, 3.161, 7.014], [1.291, 0.947, 6.268], [1.994, 3.007, 9.393], [8.94, 4.385, 5.138], [0.528, 8.67, 6.562], [5.199, 0.905, 5.926], [9.678, 0.138, 6.357], [10.528, 0.323, 4.06], [5.361, 9.056, 4.802], [6.904, 1.215, 8.872], [1.931, 0.328, 2.252], [10.292, 6.042, 6.92], [8.886, 2.492, 3.128], [4.865, 6.565, 3.286], [3.982, 8.003, 9.543], [6.33, 6.64, 8.977], [1.001, 5.71, 9.117], [2.267, 9.702, 4.813], [1.248, 7.987, 9.984], [6.469, 2.949, 5.216], [10.343, 6.789, 4.043], [8.214, 7.883, 2.258], [7.342, 9.068, 10.622], [1.308, 4.581, 5.302], [6.478, 7.863, 6.613], [3.997, 5.1, 8.825], [7.362, 0.004, 6.476], [6.307, 2.718, 2.737], [8.644, 10.473, 2.618], [10.325, 9.256, 8.677], [4.447, 2.958, 10.587], [0.171, 4.325, 2.699], [5.312, 5.571, 6.301], [10.48, 9.496, 0.774], [1.966, 9.962, 8.328], [4.034, 1.052, 8.714], [2.992, 6.16, 0.495], [2.186, 7.281, 7.704]], "Ta": [[6.057, 3.294, 0.654], [8.202, 5.625, 9.727], [0.165, 7.334, 8.139], [1.54, 0.417, 4.087], [5.311, 7.119, 5.107], [3.788, 10.019, 9.09], [9.572, 3.868, 1.562], [2.73, 6.393, 9.473], [0.754, 9.776, 10.095], [6.696, 1.875, 7.042], [1.736, 2.878, 6.032], [0.174, 2.722, 9.36], [5.894, 9.622, 6.574], [9.368, 4.338, 6.979]], "Ti": [[7.711, 1.257, 2.012], [7.712, 3.663, 3.95], [8.671, 7.406, 3.941], [5.516, 1.461, 4.158], [3.506, 7.043, 2.023], [6.641, 0.056, 10.224], [5.921, 7.897, 10.288], [8.787, 10.707, 4.731], [3.795, 2.853, 8.86], [6.535, 6.353, 2.1], [0.227, 10.488, 7.266], [8.718, 9.426, 1.149], [3.543, 10.494, 1.592], [5.746, 5.142, 7.956], [2.507, 8.564, 6.311], [0.822, 5.555, 3.846]]}}, "run_times": ["melt and quench on the learned potential PET-MAD-S 1.6 (with VASP's single points, to correct its pressure), 6 runs (97 atoms): 6,552 to 10,941 s each on 4 vCPUs (AMD EPYC).", "r²SCAN+rVV10 relaxation in VASP, 6 runs (97 atoms): 517 to 6,680 s each on 16 vCPUs (AMD EPYC, Intel Xeon).", "r²SCAN response to a field in VASP, 4 runs (97 atoms): 1,669 to 2,674 s each on 16 vCPUs (AMD EPYC).", "r²SCAN+rVV10 force constants in VASP, 4 runs (97 atoms): 452 to 1,209 s each on 16 vCPUs (AMD EPYC, Intel Xeon).", "r²SCAN+rVV10 elastic constants in VASP, 6 runs (97 atoms): 786 to 1,387 s each on 16 vCPUs (AMD EPYC, Intel Xeon).", "HSE06 levels in VASP, 4 runs (97 atoms): 278 to 312 s each on 16 vCPUs (AMD EPYC).", "r²SCAN optical spectrum in VASP, 4 runs (97 atoms): 600 to 834 s each on 16 vCPUs (AMD EPYC, Intel Xeon)."]}